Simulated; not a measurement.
{"formula": "Sc2Ir5Si3", "space_group": "Cmc2_1", "property": "Mössbauer parameters", "of": {"nucleus": "193Ir"}, "method": {"name": "r²SCAN", "program": "dft", "known_error": "These runs use's own PAW data, which differ from the ground state's."}, "notes": ["Spin–orbit coupling is left out, which can move the gradients at and beside Ir. In our tests it moved some heavy elements' by next to nothing, and Bi's in Bi₂Se₃ by over half.", "The line was fitted to shifts from −2.26 to +0.26 mm/s, so one outside that range may be further off."], "values": {"sites": {"Ir1": {"isomer_shift_mm_per_s": 0.17, "quadrupole_splitting_mm_per_s": 2.03, "Vzz_1e21_V_per_m2": 12.7, "asymmetry": 0.5, "Vzz_axis": "along c (towards a neighbouring Si)"}, "Ir2": {"isomer_shift_mm_per_s": 0.17, "quadrupole_splitting_mm_per_s": -1.99, "Vzz_1e21_V_per_m2": -12.6, "asymmetry": 0.38, "Vzz_axis": "at 42° to its shortest bond (to Si)"}, "Ir3": {"isomer_shift_mm_per_s": 0.24, "quadrupole_splitting_mm_per_s": -1.31, "Vzz_1e21_V_per_m2": -8.52, "asymmetry": 0.06, "Vzz_axis": "at 64° to its shortest bond (to Si)"}, "Ir4": {"isomer_shift_mm_per_s": -1.24, "quadrupole_splitting_mm_per_s": 1.48, "Vzz_1e21_V_per_m2": 8.86, "asymmetry": 0.72, "Vzz_axis": "along c"}, "Ir5": {"isomer_shift_mm_per_s": 0.29, "quadrupole_splitting_mm_per_s": -2.77, "Vzz_1e21_V_per_m2": -17.6, "asymmetry": 0.37, "Vzz_axis": "at 60° to its shortest bond (to Si)"}}, "mean_isomer_shift_mm_per_s": -0.07}, "structure": {"cell": {"a": 3.954, "b": 23.232, "c": 6.483}, "sites": [["Sc", "4a", 0, 0.0215, 0], ["Sc", "4a", 0, 0.3255, 0.0201], ["Ir", "4a", 0, 0.0976, 0.3521], ["Ir", "4a", 0, 0.2074, 0.2378], ["Ir", "4a", 0, 0.2068, 0.8264], ["Ir", "4a", 0, 0.3696, 0.5388], ["Ir", "4a", 0, 0.4443, 0.1602], ["Si", "4a", 0, 0.1099, 0.7366], ["Si", "4a", 0, 0.2669, 0.531], ["Si", "4a", 0, 0.4571, 0.7905]], "relaxed_in": "r²SCAN", "starting_structure": "a calculated one from the Alexandria database"}, "ground_state": {"method": "r²SCAN", "program": "dft", "energy_above_hull_meV_per_atom": 61, "magnetic_order": "none"}, "notes_on_the_results": {"notes": ["The parameters are for atoms at rest. Velocities are for the γ ray of 73 keV. The splitting has the sign of eQVzz, for the ground level's tabulated quadrupole moment Q of +751 mb (Stone, IAEA, INDC(NDS)-0833, 2021). A site's number counts its element's sites in the structure's order.", "By Löwdin's projections in the DFT code, Ir1's d orbitals hold 8.07 electrons, and dxy + dx²−y² − (dxz + dyz)/2 − dz² is +0.09, with z along the axis of Vzz; Ir2's d orbitals hold 8.07 electrons, and dxy + dx²−y² − (dxz + dyz)/2 − dz² is −0.04, with z along the axis of Vzz; Ir5's d orbitals hold 8.13 electrons, and dxy + dx²−y² − (dxz + dyz)/2 − dz² is −0.11, with z along the axis of Vzz. These counts move charge from anions to cations, so they compare only between sites with like neighbours, and to about 0.03 electron. A positive imbalance makes Vzz more positive, but uneven p orbitals, which aren't counted, often outweigh it.", "The isomer shift is against Ir metal, from the density at the nucleus by a straight line that is fitted to the measured shifts of 7 sites. So few sites make the known error itself unsure, and five of them are complex ions, which we calculated in salts of our own choice."]}, "run_times": {"this_property": ["r²SCAN single point with electric field gradients (20 atoms, 864 k-points): 67 s on 16 vCPUs (Intel Xeon).", "r²SCAN single point with electric field gradients on a coarser k-mesh as a check (20 atoms, 360 k-points): 2.7 min on 4 vCPUs (Intel Xeon).", "r²SCAN single point (20 atoms, 360 k-points): 24 s on 16 vCPUs (AMD EPYC).", "Together these used 35 vCPU-minutes."]}}